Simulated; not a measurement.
{"formula": "Cs6AlS4", "space_group": "P6_3mc", "property": "orbital make-up of the electronic states", "method": {"name": "r²SCAN+rVV10, with Löwdin's projections of the states", "program": "our DFT code", "known_error": "In our tests on 61 crystals, our DFT code and VASP agreed within 0.05 eV on a centre and 1 point on a share nine times in ten, but another choice of orbitals often changes a share by 10 to 60% of itself, and typically moves a centre by 0.1 eV, or by 0.3 for an early metal's d and 0.7 for a metal's p."}, "notes": ["Our DFT code projects the states on free atoms' orbitals, made orthogonal by Löwdin's method, and our own script averages over energy, so counts and shares are approximate.", "A shell's centre is the mean energy of the middle 80% of its filled states, over all its element's atoms, and its marks are the means around their 10% and 90% points. Its count includes its share of the bonds, so a formally empty shell has one too.", "Energies are from the valence-band top, and states are counted down to −17 eV. A shell may have gaps between its marks, so its centre is a mean and needn't be a level. Weight in a distant band can pull a mark far out, and the centre too.", "The shares of the highest filled and the lowest empty state are means over any states that are degenerate with them. Those within 0.3 eV can differ, since a flatter band nearby can outweigh that state.", "The empty d shell of Cs isn't projected on, so the other atoms' shares take in part of that weight.", "These states are calculated without spin–orbit coupling, which would split Cs 5p.", "The remaining notes are on the crystal's structure and ground state.", "r²SCAN+rVV10 can choose the wrong magnetic order, or give one to a crystal that really has none."], "caution": "Some of these results are doubtful; see the notes after them.", "values": {"filled_shells": {"Cs 5p": {"electrons_per_atom": 5.9, "centre_eV": -10.7, "lower_mark_eV": -11.2, "upper_mark_eV": -10.3}, "Al 3p": {"electrons_per_atom": 1.7, "centre_eV": null, "lower_mark_eV": null, "upper_mark_eV": -4.3}, "S 3p": {"electrons_per_atom": 5.2, "centre_eV": -3.41, "lower_mark_eV": -5.1, "upper_mark_eV": -2.7}}, "shares_within_0.3_eV_of_the_valence_band_top_percent": {"S 3p": 5, "Al 3p": 1, "the rest": 94}, "shares_within_0.3_eV_of_the_conduction_band_bottom_percent": {"Al 3p": 4, "S 3p": 3, "the rest": 93}, "shares_of_the_highest_filled_state_percent": {"S 3p": 5, "Al 3p": 1, "the rest": 94}, "shares_of_the_lowest_empty_state_percent": {"S 3p": 2, "Al 3p": 1, "the rest": 97}}, "structure": {"cell": {"a": 10.669, "c": 8.257}, "sites": [["Cs", "6c", 0.1366, 0.8634, 0], ["Cs", "6c", 0.4675, 0.5325, 0.3009], ["Al", "2b", "1/3", "2/3", 0.7009], ["S", "2b", "1/3", "2/3", 0.98], ["S", "6c", 0.2158, 0.7842, 0.6121]], "relaxed_in": "r²SCAN+rVV10", "starting_structure": "a calculated one from the Alexandria database"}, "ground_state": {"method": "r²SCAN+rVV10", "program": "our DFT code", "energy_above_hull_meV_per_atom": 2, "magnetic_order": "antiferromagnetic"}, "notes_on_the_results": {"notes": ["Part of Al 3p lies far down, among the s bands, which pull its lower mark down to −13.5 eV, and can pull its centre too, which comes out at −8.06 eV, so neither is given as a value.", "The highest energy at which Cs 5p holds most of the states is −10.18 eV, and the next band begins 3.85 eV above that.", "The rest of the states lies in shells that aren't named, such as most elements' outer s, or in no orbital, as between the atoms. At the valence-band top and conduction-band bottom it is so large that the named shells are a poor description. Most metals' empty p shells aren't projected on, so their neighbours' counts and shares take in part of that weight.", "The remaining notes are on the crystal's structure and ground state.", "Each spin is spread over several atoms or lies between them. The spin density's absolute value adds up to 0.82 μB per formula unit, and the moments within atomic spheres, without their signs, to 0.03. The state that counts as parallel spins has a net moment of 0.99 μB per formula unit."]}, "run_times": {"this_property": ["Our DFT code, r²SCAN+rVV10 single point with density of states (44 atoms, 36 k-points, 126-point k-mesh for the density of states, spin-polarised): 20 min on 16 vCPUs (Intel Xeon)."]}}